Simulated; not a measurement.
{"formula": "Hf2AsS2", "space_group": "R-3m", "property": "orbital make-up of the electronic states", "method": {"name": "r²SCAN+rVV10, with Löwdin's projections of the states", "program": "our DFT code", "known_error": "In our tests on 61 crystals, our DFT code and VASP agreed within 0.05 eV on a centre and 1 point on a share nine times in ten, but another choice of orbitals often changes a share by 10 to 60% of itself, and typically moves a centre by 0.1 eV, or by 0.3 for an early metal's d and 0.7 for a metal's p."}, "notes": ["Our DFT code projects the states on free atoms' orbitals, made orthogonal by Löwdin's method, and our own script averages over energy, so counts and shares are approximate.", "A shell's centre is the mean energy of the middle 80% of its filled states, over all its element's atoms, and its marks are the means around their 10% and 90% points. Its count includes its share of the bonds, so a formally empty shell has one too.", "Energies are from the Fermi level, and states are counted down to −17 eV. A shell may have gaps between its marks, so its centre is a mean and needn't be a level. Weight in a distant band can pull a mark far out, and the centre too.", "Densities of states are of both spins, and are converged to about 5%, except beside narrow peaks and in dips. Those at the Fermi level are averaged over about 0.1 eV, so beside a steep edge they take in its tail.", "The rest of the states lies in shells that aren't named, such as most elements' outer s, or in no orbital, as between the atoms. Most metals' empty p shells aren't projected on, so their neighbours' counts and shares take in part of that weight.", "These states are calculated without spin–orbit coupling, which would split Hf 5d."], "values": {"filled_shells": {"Hf 5d": {"electrons_per_atom": 2.8, "centre_eV": null, "lower_mark_eV": null, "upper_mark_eV": -1.2}, "As 4s": {"electrons_per_atom": 1.5, "centre_eV": -12.44, "lower_mark_eV": -13.3, "upper_mark_eV": -10.0}, "As 4p": {"electrons_per_atom": 3.9, "centre_eV": -4.44, "lower_mark_eV": -6.4, "upper_mark_eV": -2.4}, "S 3p": {"electrons_per_atom": 4.5, "centre_eV": -4.06, "lower_mark_eV": -5.6, "upper_mark_eV": -2.5}}, "states_at_the_fermi_level_per_eV_per_atom": 0.32, "mean_states_per_eV_per_atom_in_ranges_from_the_fermi_level": {"−1.5 to 0 eV": 0.15, "−0.3 to 0 eV": 0.27, "0 to 0.3 eV": 0.46, "0 to 1.5 eV": 0.58}, "shares_at_the_fermi_level_percent": {"Hf 5d": 73, "S 3p": 17, "As 4p": 5, "As 4s": 1, "the rest": 5}, "states_at_the_fermi_level_per_eV_per_atom_of_its_element": {"Hf 5d": 0.57, "As 4s": 0.011, "As 4p": 0.084, "S 3p": 0.13}}, "structure": {"cell": {"a": 3.691, "c": 27.031}, "sites": [["Hf", "6c", 0, 0, 0.3938], ["As", "3a", 0, 0, 0], ["S", "6c", 0, 0, 0.2215]], "relaxed_in": "r²SCAN+rVV10", "starting_structure": "a calculated one from the Alexandria database"}, "ground_state": {"method": "r²SCAN+rVV10", "program": "our DFT code", "energy_above_hull_meV_per_atom": 54, "magnetic_order": "none"}, "notes_on_the_results": {"notes": ["Part of Hf 5d lies far down, among the s bands, which pull its lower mark down to −11.2 eV, and can pull its centre too, which comes out at −4.63 eV, so neither is given as a value.", "Within 1.5 eV of the Fermi level the density of states, per eV and atom and averaged over about 0.1 eV, is highest (1.11) at +1.25 eV. Within 1.5 eV of the Fermi level it is lowest (0.025) at −1.15 eV."]}, "run_times": {"this_property": ["Our DFT code, r²SCAN+rVV10 single point with density of states (5 atoms, 11×11×11 k-mesh, 21×21×21 k-mesh for the density of states): 22 s on 16 vCPUs (AMD EPYC)."]}}